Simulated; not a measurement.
{"subject": "Diffusion of V along the coincidence interface of Cu(111) with Ti-terminated TiN(111)", "series": ["Solutes and the host's own atoms diffusing along the coincidence interface of Cu(111) with Ti-terminated TiN(111), in which the moving element changes", "Diffusion of V along interfaces of Cu (fcc), in which the liner or cap changes"], "method": "Plane-wave PAW r²SCAN, at a cutoff of 510 eV, with no spin–orbit coupling, zero-point energy, tunnelling or entropy. The periodic cell has 147 sites and one defect, 8.8 Å from its images. Its size is fixed, as are the atoms at its second interface, 14.7 Å away through the Cu and 9.6 Å on the other side. The perfect crystal's cell has 108 sites, and meshes that are about as dense. A learned potential proposed the defect's forms and the hops between them, some of several atoms at once, from 4.5 Å into the Cu, where heights are negative, to 1.0 Å beyond the interface. The guest wasn't tried on the sites of the TiN or inside that, where it may lie lower. An optimiser of ours then relaxed on r²SCAN's forces the forms that might be lowest, and the forms and saddles of the lowest routes, aiming at 0.03 eV/Å, on 6 k-points and with a Gaussian smearing of 0.25 eV. Hops in which atoms pass from site to site in a ring round the cell were left out. Each relaxed hop was traced from end to end, in steps that move no atom by more than about 1 Å, so a short one may have no points but its ends and its top. No frequencies were calculated. Each energy is a single point on 35 k-points, with a search for lower electronic states, extrapolated from a smearing of 0.15 eV. There the program solves a few k-points and interpolates to the rest, and the search's trials take a coarser mesh. The other methods are such single points on r²SCAN's deciding structures, on 35 k-points, scaled to their own volume of Cu: PBEsol (480 eV, lengths × 0.9964) and RPBE (480 eV, lengths × 1.0269). Lengths, charges and moments are r²SCAN's. A route is a chain of hops that carries V on without end, at least partly along the named direction, and its migration barrier is its highest point over that defect's lowest form. A guest and its vacancy or extra atom travel together, within about half the cell's width, so routes on which they part are left out. Each activation energy counts from the lowest state in its own cell, so where the interface binds the mover it can have a higher one than the crystal and still carry more. An activation energy adds the cost of forming that defect from the lowest state of V in the same cell, with the host's atoms taken from or given to the perfect crystal.", "known_errors": "In random cases without a gap, a second search, twice as hard and on another potential, changed the easiest direction's value by 0.03 eV on average (2% of the mean value), and by over 0.1 eV in 4 of 32, and the other direction's by 0.02 eV on average (1% of the mean value), and by over 0.1 eV in 3 of 32. In tests, mostly of metals' grain boundaries, a new search in a cell of about twice the area changed the easiest direction's value by 0.15 eV on average (8% of the mean value), and by over 0.1 eV in 7 of 12, and the other direction's by 0.13 eV on average (6% of the mean value), and by over 0.1 eV in 3 of 11. One ordered boundary or interface at 0 K isn't a real one, which is more disordered and has many routes.", "lab_check": "This sort missed its lab check, of activation energies along wires' interfaces. Differences between liners or caps were off by 0.39 eV, or 128% of their measured size. Real liners and caps are often amorphous, and ours are crystals.", "clean_interface": {"method": "r²SCAN", "surface_cells_of_wire_and_partner": [4, 3], "angle_between_their_shortest_lattice_vectors_deg": 30.0, "wire_strain_percent": 0, "partner_principal_strains_percent": [-2.4, -2.4], "wire_thickness_A": 14.7, "partner_thickness_A": 9.6, "wire_atoms_in_a_full_layer": 12, "wire_atoms_added_at_the_interface": 0, "wires_outer_layers": [{"atoms": 12, "spacing_from_the_partners_first_layer_A": 2.27}], "pairs_across_the_interface": {"Cu-N": {"shortest_A": 3.52}, "Cu-Ti": {"shortest_A": 2.5, "within_3.5_A": {"pairs_per_nm2": 54.2, "mean_A": 2.87}}}, "work_of_separation_J_m2": 3.65, "work_of_parting_one_layer_within_the_wire_J_m2": 3.0, "found_by": "learned potentials' searches over translations and the number of the wire's atoms, with the lowest forms relaxed in r²SCAN. The orientation and termination were chosen, and the interface was kept sharp."}, "doubts": ["Some of these results are doubtful; see the notes after them."], "in_the_perfect_crystal": [{"defect": "V on a site", "searched": {"PET-MAD": {"starts": 5, "forms": 1}, "r²SCAN": {"forms": 1}}, "forms": [{"form": "A", "V": {"neighbours_A": {"Cu": [2.56, 2.56, 2.56, 2.56, 2.56, 2.56, 2.56, 2.56, 2.56, 2.56, 2.56, 2.56]}, "next_atom_beyond_those_A": 3.57, "Voronoi_volume_A3": 11.9, "from_the_nearest_Cu_site_A": 0.0, "Bader_charge_e": 1.01, "moment_muB": 2.01}, "over_the_lowest_form_eV": {"r²SCAN": 0.0}}], "lowest_form_over_the_lowest_state_of_V_here_eV": {"r²SCAN": 0.0, "PBEsol": 0.0, "RPBE": 0.0}}, {"defect": "V in place of Cu, with one Cu vacancy", "searched": {"PET-MAD": {"starts": 20, "forms": 4, "paths": 25}, "r²SCAN": {"forms": 8, "paths": 3, "further_tops_looked_at": 4}}, "forms": [{"form": "A", "V": {"neighbours_A": {"Cu": [2.56, 2.56, 2.56, 2.56, 2.56, 2.56, 2.56, 2.57, 2.57, 2.57, 2.57, 2.57]}, "next_atom_beyond_those_A": 3.56, "Voronoi_volume_A3": 11.9, "from_the_nearest_Cu_site_A": 0.01, "Bader_charge_e": 1.01, "moment_muB": 2.01}, "emptiest_Cu_site_before_it_was_emptied": {"neighbours_A": {"Cu": [2.53, 2.53, 2.53, 2.53, 2.53, 2.53, 2.53, 2.53, 2.53, 2.53, 2.53, 2.53]}, "next_atom_beyond_those_A": 3.58, "Voronoi_volume_A3": 11.4}, "nearest_atom_to_that_site_now_A": 2.49, "V_to_that_A": 6.69, "over_the_lowest_form_eV": {"r²SCAN": 0.0}}, {"form": "B", "V": {"neighbours_A": {"Cu": [2.55, 2.56, 2.56, 2.56, 2.56, 2.56, 2.57, 2.57, 2.57, 2.57, 2.58, 2.59]}, "next_atom_beyond_those_A": 3.55, "Voronoi_volume_A3": 11.9, "from_the_nearest_Cu_site_A": 0.02, "Bader_charge_e": 1.01, "moment_muB": 2.02}, "emptiest_Cu_site_before_it_was_emptied": {"neighbours_A": {"Cu": [2.53, 2.53, 2.53, 2.53, 2.53, 2.53, 2.53, 2.53, 2.53, 2.53, 2.53, 2.53]}, "next_atom_beyond_those_A": 3.58, "Voronoi_volume_A3": 11.4}, "nearest_atom_to_that_site_now_A": 2.45, "V_to_that_A": 5.04, "over_the_lowest_form_eV": {"r²SCAN": 0.03}}, {"form": "C", "V": {"neighbours_A": {"Cu": [2.52, 2.52, 2.52, 2.52, 2.56, 2.56, 2.61, 2.61, 2.61, 2.61, 2.64]}, "next_atom_beyond_those_A": 3.42, "Voronoi_volume_A3": 13.1, "from_the_nearest_Cu_site_A": 0.14, "Bader_charge_e": 1.01, "moment_muB": 2.14}, "emptiest_Cu_site_before_it_was_emptied": {"neighbours_A": {"Cu": [2.53, 2.53, 2.53, 2.53, 2.53, 2.53, 2.53, 2.53, 2.53, 2.53, 2.53, 2.53]}, "next_atom_beyond_those_A": 3.58, "Voronoi_volume_A3": 11.4}, "nearest_atom_to_that_site_now_A": 2.39, "V_to_that_A": 2.39, "over_the_lowest_form_eV": {"r²SCAN": 0.03}}, {"form": "D", "V": {"neighbours_A": {"Cu": [2.55, 2.55, 2.55, 2.55, 2.56, 2.56, 2.56, 2.56, 2.56, 2.56, 2.56, 2.56]}, "next_atom_beyond_those_A": 3.56, "Voronoi_volume_A3": 11.8, "from_the_nearest_Cu_site_A": 0.0, "Bader_charge_e": 1.01, "moment_muB": 2.01}, "emptiest_Cu_site_before_it_was_emptied": {"neighbours_A": {"Cu": [2.53, 2.53, 2.53, 2.53, 2.53, 2.53, 2.53, 2.53, 2.53, 2.53, 2.53, 2.53]}, "next_atom_beyond_those_A": 3.58, "Voronoi_volume_A3": 11.4}, "nearest_atom_to_that_site_now_A": 2.49, "V_to_that_A": 3.58, "over_the_lowest_form_eV": {"r²SCAN": 0.05}}], "lowest_form_over_the_lowest_state_of_V_here_eV": {"r²SCAN": 1.14, "PBEsol": 1.24, "RPBE": 0.99}, "main_hops": [{"hop": 1, "between_forms": ["C", "C"], "atoms_that_move_A": [["V", 2.26]], "V_at_the_top": {"neighbours_A": {"Cu": [2.4, 2.4, 2.4, 2.4, 2.75, 2.75, 2.75, 2.75]}, "next_atom_beyond_those_A": 3.28, "Voronoi_volume_A3": 14.9, "Bader_charge_e": 1.05, "moment_muB": 2.29}, "top_over_its_two_ends_eV": {"r²SCAN": [0.59, 0.59]}, "top_over_the_lowest_form_eV": {"r²SCAN": 0.62}}, {"hop": 2, "between_forms": ["D", "C"], "atoms_that_move_A": [["Cu", 2.43]], "Cu_at_the_top": {"neighbours_A": {"Cu": [2.33, 2.33, 2.35, 2.35, 2.68, 2.73, 2.75], "V": [2.71]}, "next_atom_beyond_those_A": 3.27, "Voronoi_volume_A3": 14.4, "Bader_charge_e": 0.01, "moment_muB": 0.03}, "top_over_its_two_ends_eV": {"r²SCAN": [0.71, 0.73]}, "top_over_the_lowest_form_eV": {"r²SCAN": 0.76}}], "lowest_route_in_any_direction": {"hops_in_a_repeat": 5, "repeat_A": 2.53, "highest_hop": 2, "migration_barrier_eV": {"r²SCAN": 0.76, "PBEsol": 0.79, "RPBE": 0.67}}}, {"defect": "V as an interstitial, or on a site beside an interstitial Cu atom", "not_calculated": "The learned potential put this defect's forms, and any routes that it found, over 1 eV above another's."}], "at_the_interface": [{"defect": "V on a site", "searched": {"PET-MAD": {"starts": 20, "forms": 4}, "r²SCAN": {"forms": 3}}, "forms": [{"form": "A", "V": {"height_A": -1.13, "neighbours_A": {"Ti": [2.45], "Cu": [2.48, 2.55, 2.57, 2.57, 2.58, 2.58, 2.58, 2.61, 2.62]}, "next_atom_beyond_those_A": 3.16, "Voronoi_volume_A3": 12.8, "from_the_nearest_Cu_site_A": 0.14, "Bader_charge_e": 0.66, "moment_muB": 1.79}, "over_the_lowest_form_eV": {"r²SCAN": 0.0}}], "lowest_form_over_the_lowest_state_of_V_here_eV": {"r²SCAN": 0.0, "PBEsol": 0.0, "RPBE": 0.0}}, {"defect": "V in place of Cu, with one Cu vacancy", "searched": {"PET-MAD": {"starts": 96, "forms": 74, "paths": 305}, "r²SCAN": {"forms": 16, "paths": 18, "further_tops_looked_at": 28}}, "forms": [{"form": "A", "V": {"height_A": -1.15, "neighbours_A": {"Ti": [2.4], "Cu": [2.53, 2.54, 2.55, 2.55, 2.56, 2.57, 2.58, 2.66, 2.67]}, "next_atom_beyond_those_A": 3.37, "Voronoi_volume_A3": 12.9, "from_the_nearest_Cu_site_A": 0.44, "Bader_charge_e": 0.69, "moment_muB": 1.88}, "emptiest_Cu_site_before_it_was_emptied": {"height_A": -1.16, "neighbours_A": {"Cu": [2.4, 2.49, 2.53, 2.53, 2.54, 2.54, 2.54, 2.59, 2.66], "Ti": [2.5]}, "next_atom_beyond_those_A": 3.12, "Voronoi_volume_A3": 12.5}, "nearest_atom_to_that_site_now_A": 1.95, "V_to_that_A": 4.83, "over_the_lowest_form_eV": {"r²SCAN": 0.0}}, {"form": "B", "V": {"height_A": -1.08, "neighbours_A": {"Ti": [2.5, 2.88], "Cu": [2.51, 2.57, 2.57, 2.58, 2.59, 2.59, 2.62, 2.64, 2.66]}, "next_atom_beyond_those_A": 3.17, "Voronoi_volume_A3": 13.0, "from_the_nearest_Cu_site_A": 0.32, "Bader_charge_e": 0.59, "moment_muB": 1.81}, "emptiest_Cu_site_before_it_was_emptied": {"height_A": -1.16, "neighbours_A": {"Cu": [2.4, 2.49, 2.53, 2.53, 2.54, 2.54, 2.54, 2.59, 2.66], "Ti": [2.5]}, "next_atom_beyond_those_A": 3.12, "Voronoi_volume_A3": 12.5}, "nearest_atom_to_that_site_now_A": 1.99, "V_to_that_A": 3.94, "over_the_lowest_form_eV": {"r²SCAN": 0.06}}, {"form": "C", "V": {"height_A": -1.08, "neighbours_A": {"Ti": [2.5, 2.87], "Cu": [2.52, 2.53, 2.53, 2.56, 2.61, 2.64, 2.65, 2.71]}, "next_atom_beyond_those_A": 3.26, "Voronoi_volume_A3": 14.1, "from_the_nearest_Cu_site_A": 0.39, "Bader_charge_e": 0.55, "moment_muB": 1.92}, "emptiest_Cu_site_before_it_was_emptied": {"height_A": -1.16, "neighbours_A": {"Cu": [2.4, 2.49, 2.53, 2.53, 2.54, 2.54, 2.54, 2.59, 2.66], "Ti": [2.5]}, "next_atom_beyond_those_A": 3.12, "Voronoi_volume_A3": 12.5}, "nearest_atom_to_that_site_now_A": 2.13, "V_to_that_A": 2.24, "over_the_lowest_form_eV": {"r²SCAN": 0.06}}, {"form": "D", "V": {"height_A": -1.05, "neighbours_A": {"Cu": [2.5, 2.51, 2.56, 2.58, 2.59, 2.61, 2.71, 2.76], "Ti": [2.64, 2.68, 3.01]}, "next_atom_beyond_those_A": 3.43, "Voronoi_volume_A3": 14.1, "from_the_nearest_Cu_site_A": 0.45, "Bader_charge_e": 0.45, "moment_muB": 1.89}, "emptiest_Cu_site_before_it_was_emptied": {"height_A": -1.16, "neighbours_A": {"Cu": [2.4, 2.49, 2.53, 2.53, 2.54, 2.54, 2.54, 2.59, 2.66], "Ti": [2.5]}, "next_atom_beyond_those_A": 3.12, "Voronoi_volume_A3": 12.5}, "nearest_atom_to_that_site_now_A": 1.96, "V_to_that_A": 1.96, "over_the_lowest_form_eV": {"r²SCAN": 0.11}}, {"form": "E", "V": {"height_A": -1.1, "neighbours_A": {"Cu": [2.48, 2.53, 2.53, 2.59, 2.59, 2.62, 2.65, 2.66], "Ti": [2.5, 2.91, 3.1]}, "next_atom_beyond_those_A": 3.45, "Voronoi_volume_A3": 13.8, "from_the_nearest_Cu_site_A": 0.28, "Bader_charge_e": 0.55, "moment_muB": 1.91}, "emptiest_Cu_site_before_it_was_emptied": {"height_A": -1.16, "neighbours_A": {"Cu": [2.4, 2.49, 2.53, 2.53, 2.54, 2.54, 2.54, 2.59, 2.66], "Ti": [2.5]}, "next_atom_beyond_those_A": 3.12, "Voronoi_volume_A3": 12.5}, "nearest_atom_to_that_site_now_A": 2.01, "V_to_that_A": 2.76, "over_the_lowest_form_eV": {"r²SCAN": 0.17}}], "main_hops": [{"hop": 1, "between_forms": ["one that isn't listed", "one that isn't listed"], "atoms_that_move_A": [["V", 2.45]], "V_at_the_top": {"height_A": -1.07, "neighbours_A": {"Cu": [2.45, 2.48, 2.51, 2.65, 2.79, 3.02, 3.07], "Ti": [2.64, 2.67, 3.02]}, "next_atom_beyond_those_A": 3.23, "Voronoi_volume_A3": 15.5, "Bader_charge_e": 0.44, "moment_muB": 2.09}, "top_over_the_lowest_form_eV": {"r²SCAN": 0.55}}, {"hop": 2, "between_forms": ["one that isn't listed", "A"], "atoms_that_move_A": [["Cu", 1.87]], "Cu_at_the_top": {"height_A": -1.02, "neighbours_A": {"Cu": [2.32, 2.37, 2.41, 2.67, 2.92], "Ti": [2.65, 2.71, 2.78]}, "next_atom_beyond_those_A": 3.1, "Voronoi_volume_A3": 14.7, "Bader_charge_e": -0.37, "moment_muB": 0.0}, "top_over_the_lowest_form_eV": {"r²SCAN": 0.56}}, {"hop": 3, "between_forms": ["one that isn't listed", "one that isn't listed"], "atoms_that_move_A": [["Cu", 1.34], ["Cu", 1.25], ["V", 1.19], ["Cu", 1.14], ["Cu", 0.99]], "V_at_the_top": {"height_A": -1.04, "neighbours_A": {"Cu": [2.53, 2.56, 2.57, 2.59, 2.6, 2.64, 2.89, 2.93, 3.09, 3.28, 3.3], "Ti": [2.6, 2.79, 2.88]}, "next_atom_beyond_those_A": 3.66, "Voronoi_volume_A3": 14.1, "Bader_charge_e": 0.48, "moment_muB": 1.9}, "top_over_the_lowest_form_eV": {"r²SCAN": 0.6}}, {"hop": 4, "between_forms": ["E", "C"], "atoms_that_move_A": [["V", 2.48]], "V_at_the_top": {"height_A": -1.07, "neighbours_A": {"Cu": [2.42, 2.47, 2.5, 2.78, 2.89, 3.03], "Ti": [2.61, 2.66]}, "next_atom_beyond_those_A": 3.08, "Voronoi_volume_A3": 15.8, "Bader_charge_e": 0.43, "moment_muB": 2.15}, "top_over_its_two_ends_eV": {"r²SCAN": [0.46, 0.56]}, "top_over_the_lowest_form_eV": {"r²SCAN": 0.62}}], "lowest_route_along_[-101]": {"highest_hop": 4, "migration_barrier_eV": {"r²SCAN": 0.62, "PBEsol": 0.75, "RPBE": 0.59}}, "lowest_route_along_[1-21]": {"highest_hop": 4, "migration_barrier_eV": {"r²SCAN": 0.62, "PBEsol": 0.75, "RPBE": 0.59}}}, {"defect": "V as an interstitial, or on a site beside an interstitial Cu atom", "searched": {"PET-MAD": {"starts": 118, "forms": 26, "paths": 230}, "r²SCAN": {"forms": 1, "further_tops_looked_at": 2}}, "forms": [{"form": "A", "V": {"height_A": -0.87, "neighbours_A": {"Cu": [2.31, 2.39, 2.5, 2.54, 2.59, 2.6, 2.71, 2.88, 3.0], "Ti": [2.59, 2.64, 2.68]}, "next_atom_beyond_those_A": 3.61, "Voronoi_volume_A3": 12.3, "from_the_nearest_Cu_site_A": 0.21, "moment_muB": 1.66}, "Cu_atom_farthest_off_a_site": {"height_A": -3.91, "neighbours_A": {"Cu": [2.11, 2.21, 2.23, 2.24, 2.26, 2.49, 2.51, 2.59, 2.68, 2.7]}, "next_atom_beyond_those_A": 3.43, "Voronoi_volume_A3": 10.1, "from_the_nearest_Cu_site_A": 1.14}, "V_to_that_A": 3.65, "host_atoms_well_off_their_sites": 2, "over_the_lowest_form_eV": {"r²SCAN": 0.0}}], "main_hops": [], "lowest_route_along_[-101]": "None was finished.", "lowest_route_along_[1-21]": "None was finished."}], "result": {"in the perfect crystal": {"carried_in_r²SCAN_by": "V in place of Cu, with one Cu vacancy", "activation_energy_eV": {"r²SCAN": 1.91, "PBEsol": 2.03, "RPBE": 1.66}}, "along [-101]": {"carried_in_r²SCAN_by": "V in place of Cu, with one Cu vacancy", "activation_energy_eV": {"r²SCAN": 1.54, "PBEsol": 1.8, "RPBE": 1.48}}, "along [1-21]": {"carried_in_r²SCAN_by": "V in place of Cu, with one Cu vacancy", "activation_energy_eV": {"r²SCAN": 1.54, "PBEsol": 1.8, "RPBE": 1.48}}, "segregation_energy_eV_negative_if_bound": {"r²SCAN": -0.43, "PBEsol": -0.42, "RPBE": -0.37}, "easiest_top_over_the_lowest_state_in_the_perfect_crystal_eV": {"r²SCAN": 1.11, "PBEsol": 1.38, "RPBE": 1.11}, "easiest_direction_less_the_perfect_crystal_eV": {"r²SCAN": -0.37, "PBEsol": -0.23, "RPBE": -0.18}, "agreement": "The methods agree on the sign. In r²SCAN, PBEsol and RPBE the activation energy is lower along the interface. They span 0.19 eV, or 51% of the largest.", "with_the_segregation_energy_counted": {"about": "That difference plus the segregation energy is the change in the activation energy of the flux of V, while it's dilute and in equilibrium with the perfect crystal. A strongly bound one soon fills its sites, and then gains less.", "easiest_direction_less_the_perfect_crystal_eV": {"r²SCAN": -0.79, "PBEsol": -0.65, "RPBE": -0.55}, "agreement": "The methods agree on the sign. In r²SCAN, PBEsol and RPBE that flux has a lower activation energy along the interface. They span 0.24 eV, or 30% of the largest."}, "log10_rates": {"about": "The common logarithm of (kT/h) exp(−E/kT), per second, with that activation energy as E. The prefactor is assumed, and entropies and correlation are left out, so it may be off by a few powers of ten.", "at_100_C": {"easiest direction": {"r²SCAN": -7.9, "PBEsol": -11.4, "RPBE": -7.1, "spread": 4.3}, "perfect crystal": {"r²SCAN": -12.9, "PBEsol": -14.5, "RPBE": -9.5, "spread": 5.0}}, "at_400_C": {"easiest direction": {"r²SCAN": 1.6, "PBEsol": -0.3, "RPBE": 2.1, "spread": 2.4}, "perfect crystal": {"r²SCAN": -1.2, "PBEsol": -2.1, "RPBE": 0.7, "spread": 2.8}}}}, "structures": {"of": "V in place of Cu, with one Cu vacancy, at the interface, relaxed in r²SCAN", "cell_A": [[7.5849, 4.3791, 0.0], [-7.5849, 4.3791, 0.0], [0.0, 0.0, 24.2582]], "interface_at_z_A": 12.13, "symbols": "N N N Ti Ti Ti N N N Ti Ti Ti N N N Ti Ti Ti Cu Cu Cu Cu Cu Cu Cu Cu Cu Cu Cu Cu Ti Ti Ti N N N Ti Ti Ti N N N Ti Ti Ti Ti Ti Ti N N N Ti Ti Ti N N N Ti Ti Ti Ti Ti Ti N N N Ti Ti Ti N N N Ti Ti Ti Cu Cu Cu Cu Cu Cu Cu Cu Cu Cu Cu Cu Cu Cu Cu Cu Cu Cu Cu Cu Cu Cu Cu Cu Cu Cu Cu Cu Cu Cu Cu Cu Cu Cu Cu Cu Cu Cu Cu Cu Cu Cu Cu Cu Cu Cu Cu Cu Cu Cu Cu Cu Cu Cu Cu Cu Cu Cu Cu Cu Cu Cu Cu Cu Cu Cu Cu Cu Cu Cu V", "lowest_form_A": [[-1.7, 2.94, 19.38], [0.83, 1.48, 19.42], [3.36, 0.02, 19.42], [2.54, 1.51, 20.56], [-2.52, 4.37, 20.56], [-0.04, 2.94, 20.56], [-4.22, 7.32, 19.38], [-1.7, 5.86, 19.42], [0.83, 4.4, 19.42], [0.01, 5.89, 20.56], [-5.05, 8.75, 20.56], [-2.57, 7.32, 20.56], [0.83, 7.32, 19.38], [3.36, 5.86, 19.42], [5.89, 4.4, 19.42], [5.06, 5.89, 20.56], [0.01, 8.75, 20.56], [2.49, 7.32, 20.56], [0.97, 2.94, 22.84], [2.03, 0.63, 22.84], [4.56, 0.86, 22.84], [-1.7, 2.94, 22.77], [-1.56, 7.32, 22.84], [-0.5, 5.01, 22.84], [2.03, 5.24, 22.84], [-4.22, 7.32, 22.77], [3.5, 7.32, 22.84], [4.56, 5.01, 22.84], [7.08, 5.24, 22.84], [0.83, 7.32, 22.77], [2.56, 1.5, 13.25], [-2.49, 4.39, 13.26], [0.0, 2.94, 13.32], [-0.82, 1.46, 14.44], [1.72, 0.03, 14.42], [1.71, 2.93, 14.44], [3.39, 0.01, 15.63], [-1.68, 2.94, 15.66], [0.86, 1.47, 15.65], [0.0, 0.02, 16.91], [0.0, 2.94, 16.92], [2.54, 1.48, 16.91], [1.68, 2.94, 18.19], [-0.84, 1.47, 18.19], [1.69, 0.02, 18.18], [0.05, 5.85, 13.28], [-5.02, 8.75, 13.26], [-2.49, 7.31, 13.1], [-3.33, 5.87, 14.39], [-0.82, 4.41, 14.44], [-0.83, 7.31, 14.39], [0.86, 4.4, 15.65], [-4.18, 7.32, 15.62], [-1.67, 5.87, 15.62], [-2.52, 4.4, 16.91], [-2.52, 7.32, 16.9], [0.0, 5.86, 16.91], [-0.85, 7.32, 18.18], [-3.37, 5.85, 18.18], [-0.84, 4.4, 18.19], [5.1, 5.86, 13.26], [0.05, 8.78, 13.27], [2.52, 7.31, 13.26], [1.72, 5.84, 14.42], [4.25, 4.38, 14.39], [4.22, 7.31, 14.41], [5.91, 4.38, 15.62], [0.86, 7.32, 15.64], [3.39, 5.86, 15.63], [2.54, 4.39, 16.91], [2.54, 7.32, 16.91], [5.06, 5.85, 16.91], [4.2, 7.32, 18.18], [1.69, 5.86, 18.18], [4.21, 4.4, 18.18], [2.04, 2.18, 0.66], [3.29, 0.02, 0.66], [0.73, 0.01, 0.65], [-0.5, 2.24, 0.66], [3.23, 1.48, 2.73], [1.96, 3.66, 2.73], [-0.57, 3.68, 2.73], [0.7, 1.47, 2.72], [-0.63, 0.75, 4.8], [-1.89, 2.94, 4.79], [0.64, 2.94, 4.78], [1.9, 0.74, 4.79], [0.57, 0.0, 6.85], [-0.69, 2.21, 6.86], [1.83, 2.2, 6.86], [3.09, 0.02, 6.87], [-0.76, 3.68, 8.91], [0.49, 1.43, 8.91], [3.0, 1.48, 8.95], [1.82, 3.68, 8.91], [1.64, 0.61, 11.02], [-0.95, 0.69, 11.04], [-2.05, 2.93, 11.07], [-0.48, 6.57, 0.67], [0.76, 4.4, 0.66], [-1.8, 4.39, 0.65], [-3.02, 6.62, 0.66], [0.7, 5.86, 2.73], [-0.57, 8.04, 2.73], [-3.1, 8.05, 2.73], [-1.83, 5.86, 2.73], [-3.16, 5.13, 4.79], [-4.42, 7.31, 4.8], [-1.89, 7.32, 4.81], [-0.63, 5.13, 4.8], [-1.96, 4.41, 6.84], [-3.23, 6.58, 6.89], [-0.7, 6.59, 6.89], [0.58, 4.39, 6.86], [-3.26, 8.04, 8.96], [-2.04, 5.88, 8.97], [0.48, 5.84, 8.95], [-0.76, 8.03, 8.98], [-0.94, 5.13, 11.05], [-3.42, 5.17, 11.04], [-4.53, 7.31, 11.04], [4.57, 6.56, 0.66], [5.82, 4.4, 0.66], [3.26, 4.39, 0.66], [2.03, 6.62, 0.66], [5.76, 5.86, 2.73], [4.49, 8.04, 2.73], [1.96, 8.05, 2.73], [3.23, 5.85, 2.72], [1.9, 5.12, 4.79], [0.63, 7.31, 4.79], [3.16, 7.32, 4.79], [4.43, 5.13, 4.8], [3.12, 4.39, 6.85], [1.83, 6.57, 6.85], [4.37, 6.6, 6.86], [5.63, 4.4, 6.89], [1.76, 8.01, 8.91], [3.05, 5.84, 8.89], [5.56, 5.87, 8.95], [4.33, 8.08, 8.9], [3.1, 7.31, 10.89], [4.16, 5.07, 11.03], [1.67, 5.22, 11.02], [0.38, 7.29, 11.08], [0.52, 2.91, 10.98]], "top_of_the_easiest_route_A": [[-1.7, 2.94, 19.38], [0.83, 1.48, 19.42], [3.36, 0.02, 19.42], [2.54, 1.51, 20.56], [-2.52, 4.37, 20.56], [-0.04, 2.94, 20.56], [-4.22, 7.32, 19.38], [-1.7, 5.86, 19.42], [0.83, 4.4, 19.42], [0.01, 5.89, 20.56], [-5.05, 8.75, 20.56], [-2.57, 7.32, 20.56], [0.83, 7.32, 19.38], [3.36, 5.86, 19.42], [5.89, 4.4, 19.42], [5.06, 5.89, 20.56], [0.01, 8.75, 20.56], [2.49, 7.32, 20.56], [0.97, 2.94, 22.84], [2.03, 0.63, 22.84], [4.56, 0.86, 22.84], [-1.7, 2.94, 22.77], [-1.56, 7.32, 22.84], [-0.5, 5.01, 22.84], [2.03, 5.24, 22.84], [-4.22, 7.32, 22.77], [3.5, 7.32, 22.84], [4.56, 5.01, 22.84], [7.08, 5.24, 22.84], [0.83, 7.32, 22.77], [2.54, 1.48, 13.24], [-2.48, 4.38, 13.26], [0.02, 2.94, 13.2], [-0.82, 1.49, 14.42], [1.7, 0.02, 14.42], [1.69, 2.93, 14.43], [3.38, 0.02, 15.63], [-1.67, 2.95, 15.64], [0.85, 1.48, 15.64], [0.0, 0.02, 16.92], [0.0, 2.94, 16.91], [2.53, 1.48, 16.91], [1.68, 2.94, 18.18], [-0.85, 1.48, 18.18], [1.68, 0.02, 18.18], [0.02, 5.89, 13.25], [-5.04, 8.74, 13.27], [-2.55, 7.32, 13.27], [-3.35, 5.85, 14.42], [-0.82, 4.41, 14.41], [-0.84, 7.33, 14.42], [0.84, 4.4, 15.63], [-4.2, 7.32, 15.64], [-1.68, 5.87, 15.64], [-2.53, 4.4, 16.91], [-2.53, 7.32, 16.91], [0.0, 5.86, 16.91], [-0.85, 7.32, 18.18], [-3.37, 5.85, 18.18], [-0.84, 4.4, 18.18], [5.08, 5.87, 13.27], [0.03, 8.79, 13.27], [2.51, 7.3, 13.26], [1.69, 5.85, 14.42], [4.22, 4.41, 14.43], [4.22, 7.32, 14.41], [5.9, 4.4, 15.64], [0.85, 7.32, 15.65], [3.38, 5.86, 15.64], [2.53, 4.4, 16.91], [2.53, 7.32, 16.91], [5.06, 5.86, 16.91], [4.2, 7.32, 18.18], [1.68, 5.85, 18.18], [4.21, 4.4, 18.19], [2.08, 2.18, 0.66], [3.32, 0.02, 0.66], [0.76, 0.01, 0.65], [-0.46, 2.24, 0.65], [3.29, 1.48, 2.73], [2.02, 3.66, 2.74], [-0.51, 3.66, 2.72], [0.75, 1.47, 2.71], [-0.55, 0.74, 4.76], [-1.82, 2.93, 4.76], [0.72, 2.93, 4.79], [1.98, 0.75, 4.78], [0.68, -0.02, 6.79], [-0.61, 2.2, 6.79], [1.95, 2.21, 6.86], [3.22, 0.02, 6.86], [-0.58, 3.58, 8.91], [0.57, 1.4, 8.75], [3.13, 1.5, 8.96], [1.91, 3.64, 9.06], [-1.0, 0.59, 11.01], [-1.87, 2.84, 11.05], [-0.45, 6.56, 0.66], [0.8, 4.39, 0.66], [-1.76, 4.39, 0.65], [-2.99, 6.62, 0.66], [0.76, 5.84, 2.73], [-0.51, 8.03, 2.72], [-3.04, 8.04, 2.73], [-1.77, 5.85, 2.72], [-3.07, 5.12, 4.79], [-4.33, 7.31, 4.81], [-1.8, 7.3, 4.79], [-0.54, 5.11, 4.8], [-1.84, 4.38, 6.84], [-3.1, 6.58, 6.88], [-0.58, 6.56, 6.86], [0.7, 4.38, 6.9], [-3.09, 8.01, 8.99], [-1.86, 5.79, 8.91], [0.62, 5.86, 8.96], [-0.59, 8.02, 8.91], [-1.56, 7.03, 11.0], [-0.6, 4.81, 11.02], [-3.23, 5.18, 10.99], [-4.22, 7.36, 11.11], [4.6, 6.56, 0.66], [5.85, 4.39, 0.66], [3.29, 4.39, 0.66], [2.06, 6.62, 0.66], [5.81, 5.85, 2.72], [4.54, 8.04, 2.72], [2.02, 8.05, 2.72], [3.28, 5.85, 2.72], [1.99, 5.11, 4.81], [0.72, 7.29, 4.77], [3.24, 7.31, 4.79], [4.51, 5.12, 4.79], [3.22, 4.38, 6.9], [1.94, 6.58, 6.86], [4.46, 6.58, 6.84], [5.74, 4.38, 6.86], [1.93, 8.08, 8.91], [3.13, 5.86, 8.91], [5.65, 5.85, 8.9], [4.48, 8.06, 8.89], [3.28, 7.41, 10.93], [4.2, 5.15, 11.01], [1.77, 5.28, 11.06], [0.83, 7.59, 11.08], [1.17, 1.85, 11.06]]}, "notes_on_the_results": {"doubts": ["For V as an interstitial, or on a site beside an interstitial Cu atom, at the interface: in this narrow cell its displaced atoms can form a row that closes on its own image, which is no lone defect. Such forms were set aside, with the hops whose proposed paths pass them, though one such form lies 2.27 eV lower in r²SCAN, at the relaxations' settings. ", "For V as an interstitial, or on a site beside an interstitial Cu atom, at the interface: the host can rebuild around it into a structure that is 2.05 eV lower in r²SCAN, at the relaxations' settings. That was set aside, so its forms here are only metastable, and a route through rebuilt ones might have a lower top."]}, "run_times": ["search for forms and paths on the learned potential PET-MAD, 34 runs (107 to 148 atoms): 1 to 2,191 s each on 8 vCPUs (AMD EPYC, AMD EPYC 9755, Intel Xeon).", "search for forms and paths on the learned potential PET-MAD, 4 runs (146 to 148 atoms): 57 to 3,253 s each on 16 vCPUs (AMD EPYC 9755).", "force constants on the learned potential PET-MAD, from which DFT's optimiser starts, 31 runs (146 to 148 atoms): 52 to 213 s each on 8 vCPUs (AMD EPYC 9755).", "r²SCAN relaxations of forms, paths and saddles in the DFT code, 41 runs (146 to 148 atoms): 19 to 188 s each on one H100.", "r²SCAN single point, with a search for lower electronic states, in the DFT code, 19 runs (107 to 148 atoms): 34 to 60 s each on one H100.", "PBEsol stresses of the perfect crystal, for its lattice, in the DFT code (1 atoms): 4 s on 16 vCPUs (AMD EPYC).", "PBEsol single point, with a search for lower electronic states, in the DFT code, 10 runs (107 to 148 atoms): 24 to 41 s each on one H100.", "RPBE stresses of the perfect crystal, for its lattice, in the DFT code (1 atoms): 5 s on 16 vCPUs (AMD EPYC).", "RPBE single point, with a search for lower electronic states, in the DFT code, 10 runs (107 to 148 atoms): 26 to 57 s each on one H100.", "r²SCAN single point, with a search for lower electronic states, in the DFT code (147 atoms): 46 s on one H200.", "PBEsol single point, with a search for lower electronic states, in the DFT code (147 atoms): 26 s on one H200.", "RPBE single point, with a search for lower electronic states, in the DFT code (147 atoms): 28 s on one H200.", "r²SCAN relaxations of forms, paths and saddles in the DFT code, 15 runs (107 to 108 atoms): 212 to 1,698 s each on 16 vCPUs (AMD EPYC 9755, Intel Xeon 6975P-C, Intel Xeon Platinum 8375C, Intel Xeon Platinum 8488C)."]}